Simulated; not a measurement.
{"formula": "Sr2AgTcO6", "space_group": "P2_1/c", "property": "spin–orbit splittings at the band edges", "method": {"name": "r²SCAN with spin–orbit coupling", "program": "dft", "known_error": "In our tests on 11 semiconductors with no atom heavier than tellurium, r²SCAN's split-off energies were typically 5% under the measured ones (in Carrier and Wei, arXiv:cond-mat/0403409), while its gaps are usually too narrow, and its spin splittings have had only one test against measurement (Sakano et al., arXiv:1205.3005)."}, "notes": ["The bands, and so the gap, were made self-consistent with spin–orbit coupling, with no atom moved.", "The crystal has an inversion, which with time reversal keeps every level twofold, so no band's spins are split.", "Coordinates of k are in the reciprocal axes of the conventional cell.", "The remaining notes are on the crystal's structure and ground state.", "r²SCAN puts Cu's and Ag's filled d levels too high, so such a compound's gap is typically 0.8 to 1.5 eV too narrow, and can close."], "values": {"r²SCAN_gap_without_the_coupling_eV": 0.63, "r²SCAN_gap_with_the_coupling_eV": 0.61, "valence_top_at": "zone-boundary point k = (0.5, 0, 0)", "conduction_bottom_at": "zone-boundary point k = (0.5, 0, 0)", "valence_spin_splitting_meV": 0, "valence_spin_splitting_coefficient_α_eV_Å": 0, "conduction_spin_splitting_meV": 0, "conduction_spin_splitting_coefficient_α_eV_Å": 0}, "structure": {"cell": {"a": 5.696, "b": 6.099, "c": 9.659, "beta": 124.9}, "sites": [["Ag", "2a", 0, 0, 0], ["Sr", "4e", 0.2328, 0.0661, 0.7486], ["Tc", "2d", 0.5, 0, 0.5], ["O", "4e", 0.1845, 0.162, 0.4582], ["O", "4e", 0.2865, 0.7382, 0.4421], ["O", "4e", 0.3723, 0.04, 0.2736]], "relaxed_in": "r²SCAN", "starting_structure": "a calculated one from the Alexandria database"}, "ground_state": {"method": "r²SCAN", "program": "dft", "energy_above_hull_meV_per_atom": 17, "magnetic_order": "none"}, "notes_on_the_results": {"notes": ["Without the coupling, neither edge is a threefold level that lies clear of the other bands, so no split-off energy is given."]}, "run_times": {"this_property": ["r²SCAN+SOC single point with band energies (20 atoms, 60 k-points, with a search for the band edges over many further k-points): 51 s on 16 vCPUs (Intel Xeon)."]}}